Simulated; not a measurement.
{"formula": "K2CeCuCl8", "space_group": "P-1", "property": "effective masses", "method": {"name": "r²SCAN+rVV10 without spin–orbit coupling or phonons, as the bare bands' conductivity masses, averaged over each edge's carriers at 300 K", "program": "The DFT code and BoltzTraP2 26.3.1"}, "notes": ["A carrier's mass is the harmonic mean over directions.", "The distance to the next band is the least at one k-point, among the states within 0.1 eV of the edge.", "The moments are held in their order, which a real crystal may have lost at 300 K. Another order, even of nearly the same energy, can halve or double a heavy mass.", "Values are capped at 50 mₑ. A heavier mass is only rough, and the interpolation's noise can make it far too light.", "The remaining notes are on the crystal's structure and ground state.", "r²SCAN binds monovalent Cu in halides too weakly against divalent Cu and the metal, by 0.3 to 0.5 eV for each Cu atom in our tests against measurement. So it makes the real CuCl, CuBr and CuI unstable, and halides with less Cu too stable.", "Without a U, the gap in r²SCAN+rVV10 of a compound with moments on an open d shell can be several times too narrow.", "r²SCAN+rVV10 can choose the wrong magnetic order, or give one to a crystal that really has none."], "caution": "Some of these results are doubtful; see the notes after them.", "values": {"electron_mass_mₑ": "over 50", "electron_masses_by_direction_mₑ": {"along c": "over 50", "at 14° from the normal to the ac plane": "over 50", "normal to the bc plane": "over 50"}, "electron_density_of_states_mass_mₑ": 34, "effective_density_of_conduction_states_at_300_K_per_cm3": 4.9e+21, "distance_to_the_next_conduction_band_of_its_spin_eV": 0.01, "hole_mass_mₑ": 14, "hole_masses_by_direction_mₑ": {"at 2° from c": 5.1, "at 13° from b": "over 50", "normal to the bc plane": "over 50"}, "hole_density_of_states_mass_mₑ": 9.3, "effective_density_of_valence_states_at_300_K_per_cm3": 7.1e+20, "distance_to_the_next_valence_band_of_its_spin_eV": 0.08}, "structure": {"cell": {"a": 6.626, "b": 7.112, "c": 8.012, "alpha": 74.83, "beta": 71.61, "gamma": 73.36}, "sites": [["K", "2i", 0.4029, 0.3616, 0.3226], ["Ce", "1a", 0, 0, 0], ["Cu", "1b", 0, 0, 0.5], ["Cl", "2i", 0.1569, 0.6789, 0.5523], ["Cl", "2i", 0.2362, 0.041, 0.2017], ["Cl", "2i", 0.201, 0.6276, 0.0176], ["Cl", "2i", 0.2783, 0.087, 0.6921]], "relaxed_in": "r²SCAN+rVV10", "starting_structure": "a calculated one from the Alexandria database"}, "ground_state": {"method": "r²SCAN+rVV10", "program": "dft", "energy_above_hull_meV_per_atom": 45, "magnetic_order": "antiferromagnetic"}, "notes_on_the_results": {"notes": ["Electrons: 280 mₑ along c, 24000 at 14° from the normal to the ac plane and over 69000 normal to the bc plane, with a harmonic mean of 830. Their density-of-states mass, with all bands and valleys, is 33.7 mₑ. At the edge's own wavevector, the next band of its spin lies 0.01 eV higher. Among the states within 0.1 eV of the edge, that vertical distance is no smaller.", "Holes: 5.09 mₑ at 2° from c, 69 at 13° from b and 180 normal to the bc plane, with a harmonic mean of 13.9. Their density-of-states mass, with all bands and valleys, is 9.31 mₑ. At the edge's own wavevector, the next band of its spin lies 0.21 eV lower. Among the states within 0.1 eV of the edge, that vertical distance falls to about 0.08 eV.", "The gap of these bands, 1.02 eV, is well under HSE06's, 2.49, but HSE06 can overstate the gaps of such compounds, so either may be the nearer.", "The conduction band may be cerium's 4f, which r²SCAN misplaces.", "The magnetic cell is twice as large as the crystal's primitive cell. That folds the bands, so the next band can be the same one, brought from another wavevector.", "A check of the slopes at some points suggests that the interpolation makes the electrons about 8% too light."], "on_the_method": {"known_error": "We have no test on magnets or on bands as narrow as its electrons' and holes', whose masses depend strongly on the functional, and whose real carriers often hop as small polarons."}}, "run_times": {"this_property": ["r²SCAN+rVV10 single point with band energies, 7 runs (24 atoms, 72 k-points, spin-polarised): from 45 s (bands at 1 k-point) to 3.5 min (bands at 160 k-points) on 16 vCPUs (Intel Xeon), summing to 15 min.", "BoltzTraP2, band interpolation and Boltzmann transport (24 atoms, 44 bands, 198 irreducible k-points): 5 s on 4 vCPUs (AMD EPYC).", "Together these used 4.0 vCPU-hours."]}}